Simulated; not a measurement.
{"formula": "MnFeNi14", "space_group": "P4/mmm", "property": "magnetocrystalline anisotropy and orbital moments", "method": {"name": "r²SCAN with spin–orbit coupling, in the projected form, by second variation, summed by tetrahedra", "program": "dft", "known_error": "On 20 ferromagnetic metals in our tests, given their measured structures and orders, it had the measured easy direction for 16 and the anisotropy constant within a factor of two for 10, but another order can reverse its sign. r²SCAN has no unique form for spins that can tilt. On 60 random magnets with small cells, in the DFT code but with smearing, older PAW data and coarser k-meshes, the spin–orbit part in its multicollinear form, which we trust less, differed from the projected form's by a median of 21%, and had the other sign for 6. In the projected form, second variation came within 10% of self-consistent runs for 56 of the 58 of those that had both."}, "notes": ["The anisotropy is for 0 K, and includes the dipolar energy. We haven't tested the orbital moments against measurements.", "An element's sites are numbered as they come in the structure.", "The remaining notes are on the crystal's structure and ground state.", "r²SCAN puts the magnetic metals Cr, Fe and Co too low in energy beside many of their compounds, so one that has been made can seem unstable, most of all where that element is among its competing phases.", "r²SCAN can give a metal moments that are too large, or that the real one lacks, and can choose the wrong order."], "values": {"anisotropy_constant_MJ_per_m3": -0.12, "anisotropy_energy_meV_per_magnetic_atom": -0.0079, "easy_plane_at_right_angles_to": "c", "direction_is_clear_of_the_k_point_error": true, "field_that_turns_it_out_of_the_plane_T": 0.27, "spin_magnetisation_T": 1.11, "orbital_moments_μB": {"spins along c": {"Mn": 0.014, "Fe": 0.05, "Ni1": 0.072, "Ni2": 0.071, "Ni3": 0.045, "Ni4": 0.038, "Ni5": 0.048}, "spins along a": {"Mn": 0.016, "Fe": 0.052, "Ni1": 0.071, "Ni2": 0.07, "Ni3": 0.047, "Ni4": 0.042, "Ni5": 0.045}}}, "structure": {"cell": {"a": 4.955, "c": 7.006}, "sites": [["Mn", "1a", 0, 0, 0], ["Fe", "1c", 0.5, 0.5, 0], ["Ni", "1b", 0, 0, 0.5], ["Ni", "1d", 0.5, 0.5, 0.5], ["Ni", "2e", 0, 0.5, 0.5], ["Ni", "2f", 0, 0.5, 0], ["Ni", "8r", 0.2515, 0.2515, 0.2532]], "relaxed_in": "r²SCAN", "starting_structure": "a calculated one from the Alexandria database"}, "ground_state": {"method": "r²SCAN", "program": "dft", "energy_above_hull_meV_per_atom": 17, "magnetic_order": "ferromagnetic"}, "notes_on_the_results": {"notes": ["Spin–orbit coupling is added to the collinear state by second variation. In r²SCAN the spin moments within atomic spheres are Mn 3.50, Fe 3.15, Ni1 0.75, Ni2 0.74, Ni3 0.78, Ni4 0.78, Ni5 0.77 μB. The magnetic atoms are taken to be those of Mn, Fe, Ni1, Ni2, Ni3, Ni4 and Ni5.", "The spins lie in the plane at right angles to c. Along c they cost 0.0079 meV per magnetic atom more, so K = −0.118 MJ/m³, to within about 0.050 from the k-points and how they are summed.", "In meV per magnetic atom, the energy along a less that along c is made of −0.0109 from spin–orbit coupling in second variation with smearing, +0.0067 from removing the smearing and −0.0038 from the dipolar fields between the atoms (without a sample's shape). Half the change in each element's spin–orbit energy is Mn −0.0023, Fe −0.0047, Ni −0.0034. That splits what two elements cause together equally between them, and would add up to the first part if second order were exact. The shares leave out what removing the smearing adds, so they are at best a rough guide to which element causes the anisotropy.", "Orbital moments are means over a site's atoms, projected on orthogonalised (Löwdin) atomic orbitals, in second variation, and positive where parallel to the atom's spin.", "As a magnet it has no easy axis, and so no magnetic hardness.", "The dipolar part is summed over the spin density of the run without spin–orbit coupling. It leaves out each atom's field on itself, taking an atom to be all the points that lie nearest to it.", "In its projected form, r²SCAN sees the spin density only along the direction that is being tested, so a tilt of the spins away from that direction has no exchange field.", "By the DFT code's own check, the state without spin–orbit coupling may be unstable. No lower one was sought, and it could have another anisotropy.", "The finest k-mesh has 1,728 points. The directions' energies are summed on it by tetrahedra, which have no smearing but converge more slowly with the k-mesh. The density, the spin and orbital moments and the elements' shares have a Gaussian smearing of 0.1 eV. The PAW data and the cutoff, of 561 eV, are the defaults of the DFT code."]}, "run_times": {"this_property": ["r²SCAN single point (16 atoms, 216 k-points, spin-polarised): 71 s on 4 vCPUs (Intel Xeon).", "NumPy and SciPy, dipolar sum over the spin density: 18 s on 4 vCPUs (Intel Xeon).", "r²SCAN single point with force-theorem magnetic anisotropy, continued from the converged state (16 atoms, 216 k-points, 1,728-point k-mesh for the non-self-consistent bands, spin-polarised): 9.8 min on 4 vCPUs (Intel Xeon).", "Together these used 45 vCPU-minutes."]}}